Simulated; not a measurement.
{"formula": "HfW2", "space_group": "Fd-3m", "property": "electron–phonon coupling and superconductivity", "method": {"name": "Harmonic phonons and their coupling to the electrons by linear response in PBEsol, with spin–orbit coupling, and then the isotropic Eliashberg equations, with an assumed μ* of 0.13, the conventional value (arXiv:cond-mat/9604124), which we take at the phonons' root mean square energy", "program": "dft", "known_error": "In our tests on 11 heavy superconductors it gave 0.4 to 3.4 times the measured transition temperatures, and typically 0.8 times."}, "notes": ["The mesh of phonons stands for a supercell 13 Å wide. The electrons' smearing of 0.4 eV, with which the phonons were calculated, can hide a weak charge-density wave. For the sums over the Fermi surface, the phonons and their coupling were interpolated onto a much denser mesh.", "A transition temperature of zero means that none was found down to 0.1 K.", "It's in PBEsol since the DFT code's linear response in r²SCAN doesn't take spin–orbit coupling."], "caution": "Some of these results are doubtful; see the notes after them.", "structure": {"origin_choice": 2, "cell": {"a": 7.587}, "sites": [["Hf", "8a", 0.125, 0.125, 0.125], ["W", "16d", 0.5, 0.5, 0.5]], "relaxed_in": "r²SCAN", "starting_structure": "a measured one from the Crystallography Open Database"}, "values": {"electron_phonon_coupling_lambda": 0.2, "lambda_by_the_element_that_moves": {"Hf": 0.07, "W": 0.13}, "three_lowest_branches_share_of_lambda_percent": 17, "most_strongly_coupled_share_of_the_zone_that_gives_half_of_lambda_percent": 40, "superconducting_temperature_K": 0.0, "superconducting_temperature_at_other_mu_star_K": {"0.10": 0, "0.16": 0}, "superconducting_temperature_anisotropic_K": 0.0, "sommerfeld_coefficient_with_phonon_enhancement_mJ_per_K2_per_mol_of_formula_units": 3.5, "states_of_both_spins_at_fermi_level_per_eV_per_atom": 0.42, "plasma_energy_eV": 4.7, "root_mean_square_fermi_speed_1e6_m_per_s": 0.6, "coupling_weighted_logarithmic_mean_phonon_energy_meV": 17, "coupling_weighted_root_mean_square_phonon_energy_meV": 18, "lambda_times_mean_square_phonon_energy_meV2": 66, "phonon_energy_below_which_half_of_lambda_lies_meV": 18, "highest_phonon_energy_meV": 34}, "ground_state": {"method": "r²SCAN", "program": "dft", "energy_above_hull_meV_per_atom": 0, "magnetic_order": "none"}, "notes_on_the_results": {"notes": ["The values aren't for the structure given, but for the one to which it relaxes again in PBEsol without spin–orbit coupling, where its volume is 1.7% smaller.", "With an eighth of the points on the mesh for the Fermi surface, λ comes out 5% lower. The full mesh's density of states is within 3% of the converged one. The phonons' own mesh wasn't refined. At q = (0.5, 0.5, 0.5) in the reciprocal axes of the cell that is given, where a distortion would double the primitive cell, the phonons are merely interpolated, so an instability there could be missed.", "The remaining notes are on the crystal's structure and ground state.", "Only estimates put some other structures of this formula higher, so one may still be lower. They rest partly on a stored DFT result in the DFT code's r²SCAN, and partly on a structure that a learned potential relaxed, and DFT didn't."]}, "run_times": {"this_property": ["PBEsol single point, 2 runs (6 atoms): 3 s (9×9×9 k-mesh) and 5 s (5×5×5 k-mesh) on 4 vCPUs.", "PBEsol relaxation (6 atoms, 7×7×7 k-mesh, 4 steps): 6 s on 4 vCPUs (AMD EPYC).", "PBEsol+SOC DFPT electron–phonon coupling with its ground state, Boltzmann resistivity and Eliashberg equations (6 atoms, 432 k-points, 16-point q-mesh, 8,192-point fine k- and q-mesh): 3.0 h on 60 vCPUs (Intel Xeon).", "Together these used 178 vCPU-hours."]}}